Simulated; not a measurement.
{"formula": "K2Ga3", "space_group": "I4/mmm", "property": "effective masses", "method": {"name": "r²SCAN without spin–orbit coupling or phonons, as the bare bands' conductivity masses, averaged over each edge's carriers at 300 K", "program": "The DFT code and BoltzTraP2 26.3.1", "known_error": "In our tests against HSE06 with spin–orbit coupling, r²SCAN's mean masses were 8% off for the electrons of 12 semiconductors and 13% off for the holes of nine, which were mostly too light."}, "notes": ["A carrier's mass is the harmonic mean over directions.", "The distance to the next band is the least at one k-point, among the states within 0.1 eV of the edge.", "Coordinates of k are in the reciprocal axes of the conventional cell."], "values": {"electron_mass_mₑ": 0.28, "electron_density_of_states_mass_mₑ": 0.74, "effective_density_of_conduction_states_at_300_K_per_cm3": 1.6e+19, "conduction_bottom_at": "near k = (0.41, 0.41, 1)", "distance_to_the_next_conduction_band_eV": 0.5, "hole_mass_mₑ": 0.99, "hole_masses_by_direction_mₑ": {"in the ab plane": 0.95, "along c": 1.1}, "hole_density_of_states_mass_mₑ": 2.6, "effective_density_of_valence_states_at_300_K_per_cm3": 1e+20, "valence_top_at": "zone-boundary point k = (0.5, 0.5, 0.5)", "distance_to_the_next_valence_band_eV": 0.27}, "structure": {"cell": {"a": 6.1, "c": 14.677}, "sites": [["K", "4d", 0, 0.5, 0.25], ["K", "4e", 0, 0, 0.3907], ["Ga", "4e", 0, 0, 0.1387], ["Ga", "8i", 0.2943, 0, 0]], "relaxed_in": "r²SCAN", "starting_structure": "a calculated one from the Materials Project"}, "ground_state": {"method": "r²SCAN", "program": "dft", "energy_above_hull_meV_per_atom": 0, "magnetic_order": "none"}, "notes_on_the_results": {"notes": ["The remaining notes are on the crystal's structure and ground state.", "At its size, the gap in r²SCAN is typically 20 to 40% too narrow, by our tests, and can be under half the real one."]}, "run_times": {"this_property": ["r²SCAN single point with band energies, 2 runs (10 atoms, 75 k-points): 10 s (bands at 1 k-point) and 13 s (bands at 27 k-points) on 4 vCPUs (AMD EPYC).", "r²SCAN single point with band energies, 5 runs (10 atoms, 75 k-points): from 10 s (bands at 247 k-points) to 16 s (bands at 320 k-points) on 16 vCPUs (AMD EPYC), summing to 64 s.", "BoltzTraP2, band interpolation and Boltzmann transport (10 atoms, 5 bands, 654 irreducible k-points): 15 s on 4 vCPUs (AMD EPYC).", "Together these used 20 vCPU-minutes."]}}